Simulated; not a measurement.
{"formula": "Ti3Fe4Al", "space_group": "P4/mmm", "property": "optical response and colour of a metal", "method": {"name": "r²SCAN", "program": "dft", "known_error": "In our tests on 21 metals, its reflectance near 633 nm missed the measured one by 4 percentage points in the median, but by 19 to 28 in copper, TiN and AuAl₂, and in an earlier test by 38 in VN."}, "notes": ["The spectrum is that of independent particles, without local fields or spin–orbit coupling. The free electrons' damping isn't calculated, but taken as 0.1 eV. The transitions between bands are smeared by 0.1 eV, and their lifetimes, which would smooth peaks and dips, are left out.", "A reflectance is a flat surface's at normal incidence, and the colour is that of its mirror reflection in daylight. They and ε are means over polarisations. The film is free-standing and has that mean ε, and the sunlight is AM1.5G. The sphere is far smaller than the wavelength, and a value for a range is a mean over photon energy.", "The lowest plasmon is taken as the first energy at which ε₁ rises through zero with an ε₂ under 2, or under 5 if that zero is sharp. The strongest peak of energy loss can lie far higher. Over 8 eV ε₁ often grazes zero, so the plasmon can be many eV wide, and another zero could have counted. Its energy hasn't been tested against measurement.", "The remaining notes are on the crystal's structure and ground state.", "r²SCAN puts the magnetic metals Cr, Fe and Co too low in energy beside many of their compounds, so one that has been made can seem unstable, most of all where that element is among its competing phases."], "structure": {"cell": {"a": 2.919, "c": 11.601}, "sites": [["Ti", "1a", 0, 0, 0], ["Ti", "2g", 0, 0, 0.2564], ["Fe", "2h", 0.5, 0.5, 0.1252], ["Fe", "2h", 0.5, 0.5, 0.3755], ["Al", "1b", 0, 0, 0.5]], "relaxed_in": "r²SCAN", "starting_structure": "a calculated one from the Alexandria database"}, "values": {"unscreened_plasma_energy_of_free_electrons_eV": 3.81, "least_unscreened_plasma_energy_over_polarisations_eV": 2.89, "polarisation_of_plasmon_and_onset": "across c", "lowest_plasmon_eV": 17.08, "interband_onset_eV": null, "reflectance_percent": {"450 nm": 59, "550 nm": 57, "633 nm": 55, "650 nm": 56}, "permittivity_at_633_nm": {"ε1": 18, "ε2": 30}, "interband_ε2": {"0.5 eV": 15, "0.75 eV": 13, "1 eV": 7.4, "1.25 eV": 15, "1.5 eV": 24, "2 eV": 29, "3 eV": 29, "5 eV": 12}, "colour_CIELAB": {"L*": 80, "a*": -1, "b*": -2, "C*": 2}, "sunlight_absorbed_by_an_opaque_piece_percent": 46, "daylight_through_a_10_nm_film_percent": 13, "width_of_hyperbolic_range_eV": 0.0, "absorption_of_a_small_sphere_in_water_um2_per_um3": {"400 to 700 nm": 7.0, "700 to 1350 nm": 2.4}, "mean_interband_ε2_from_800_to_2500_nm": 14}, "ground_state": {"method": "r²SCAN", "program": "dft", "energy_above_hull_meV_per_atom": 68, "magnetic_order": "none"}, "notes_on_the_results": {"notes": ["The free electrons' plasma energy is 3.81 eV (4.2 across c and 2.9 along c). The plasmon is given for light polarised across c, where the crystal conducts best. That polarisation's ε₁ first rises through zero at 0.81 eV, but with an ε₂ of 7.5 that is too damped to count as a plasmon. The lowest zero that is sharp, or has little loss, is the plasmon at 17.08 eV.", "Up to 8 eV, the mean ε₂ of the transitions between bands has a local peak of 34 at 2.4 eV. For light polarised across c, the ε₂ of the transitions between bands is already over 1 at 0.3 eV, the lowest energy that is looked at, so no onset is given. A clear window, in which it stays under 1 just above the plasmon, is looked for only where the plasmon lies under 5 eV.", "At 633 nm, depending on the polarisation, it reflects 57% across c and 52% along c, a contrast of 5 points.", "Between 0.5 and 5 eV, a small sphere of it in water absorbs with its most prominent peak at 0.79 eV, where its cross-section for each volume is 7.7 μm² per μm³ and ε is −2.0 + 7.9i for the polarisation that absorbs most. By 5 eV that cross-section has risen further, to 35. The sphere's plasmon needs ε₁ near −3.5 and a small ε₂.", "From 0.45 eV to 0.81 eV, ε₁ is negative for one polarisation and positive for another, and that is the widest of several such stretches. But to count as hyperbolic it has to be larger in size than ε₂ in both, and no such range is 0.05 eV wide. Within that stretch it comes nearest at 0.63 eV, where ε is −21 + 13i across c and 15 + 33i along c."]}, "run_times": {"this_property": ["r²SCAN single point with independent-particle optics (8 atoms, 576 k-points, 68 empty bands, k·p interpolation between the k-points): 9.6 min on 4 vCPUs (AMD EPYC)."]}}